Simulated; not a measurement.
{"title": "HF splitting its H–F bond over YF₂ and O, with a second HF as the proton's relay, on fluorinated bixbyite Y₂O₃(111), with 3.1 bridging F per nm²", "sort": "a cation's further halogenation", "process": "chemical etching, by neutral molecules or atoms in a vacuum, with no ions, light or solvent", "equation": "*YF₂ + *O + HF(g) + HF(g) → *YF₂–F + *O–H + HF(g)", "notation": "A star marks an atom that is bound to the rest of the solid, a dot a dangling bond, and (g) one molecule or atom in the gas. A cation is written with every halogen that touches it, shared ones included, and without its other anions, so that isn't its valence.", "surface": "fluorinated bixbyite Y₂O₃(111), with 3.1 bridging F per nm².", "molecules": ["HF, hydrogen fluoride"], "series": [{"series": "A molecule parts over two of the surface's atoms (the etchant: HF; the surface: fluorinated bixbyite Y₂O₃(111), with 3.1 bridging F per nm²; the site: 1; the cation's halogens: F₂; the atoms to which its halves are drawn: Y and O)", "what_changes": "the proton's relay", "here": "HF"}, {"series": "A molecule parts over two of the surface's atoms (the etchant: HF; the proton's relay: HF; the cation's halogens: F₂; the atoms to which its halves are drawn: a cation and O)", "what_changes": "the surface and its site", "here": "fluorinated bixbyite Y₂O₃(111), with 3.1 bridging F per nm²; site 1, Y and O"}], "method": {"slab": "The slab was cut from the bulk crystal, with 3 trilayers, of which the lowest is held. Some of the top layer's O were each exchanged for two F, at places that were sought with the learned potential PET-MAD and ranked in r²SCAN+rVV10. Its back has the same ending, which is held too. For this record DFT relaxed all but the 43 held atoms of the slab's 126 (Y₄₈O₆₆F₁₂), in a periodic cell of 14.97 by 14.97 Å at 120° (1.94 nm²) that is 25 Å high. The cell's sides and the held atoms' places were set beforehand, with our DFT code, another plane-wave PAW code.", "dft": "Plane-wave PAW DFT in VASP 6.6.1, with a cutoff of 500 eV, the Γ point alone, Gaussian smearing of 0.01 eV and a dipole correction. Each gas is one molecule in a box, at the same cutoff. The PAW datasets are VASP's F_GW_new, H_GW, O_GW_new and Y_sv, whose projectors are applied in real space on slabs. Structures were converged on r²SCAN+rVV10's own forces, to 0.03 eV/Å unless a doubt says otherwise, by our optimiser, in which a learned potential only chooses the next point. Each energy is then a single point from a fresh start, with its total moment held at a whole number. Where a closed shell on a slab had orbitals that polarise easily, or a narrow gap, a start with opposed moments was tried too, and a triplet if that won, if the gap was narrow or, in r²SCAN+rVV10, if one atom had filled and empty levels close together. A molecule with a small gap was tried at other total moments. Other methods began from r²SCAN+rVV10's moments, and on a slab kept an open shell's total. The lowest state is given, and that search can miss a lower one. The values in HSE06-D3(BJ), rev-vdW-DF2 and RPBE are such single points on r²SCAN+rVV10's structures, and not those methods' own minima or saddles. RPBE has no dispersion term, so can put a state that dispersion binds, as it does a large adsorbed molecule, far too high. Short launches in RPBE start each run, seed its spins, and print the charges of r²SCAN+rVV10's orbitals, which they then hold still. Their energies and forces, of which VASP can warn, aren't used. HSE06's exact exchange is on VASP's coarser grid (PRECFOCK = Fast), which by an estimate puts about 1% of such cases off by 0.02 to 0.05 eV, or over 10% of a small value.", "search": "Paths were searched with the potential PET-MAD (PET-MAD-S 1.6, learned from r²SCAN without spin), with D3(BJ) added. From 4 choices of reacting atoms it relaxed 188 poses with the bonds half made, tried to climb from 18 of them to saddles, and drove the bonds from 16 other starts, and found 23 paths, repeats included. 3 of the lowest paths were then tried in DFT. The record gives one that runs downhill from the gas if there is one, and otherwise the lowest, preferring those without side reactions. A lower path, or another reaction altogether, may exist. Any barrier between the gas and the path's start wasn't searched for in DFT. Beside those counts, a second search from 33 new starts, with another learned potential, offered DFT no further path. The lowest product was also sought by a second search, from new starts.", "zero_point_terms": "They are harmonic, from the vibrations of 13 atoms at and around the reacting bonds, with all the others held. DFT's are from central differences of 0.03 Å, which soften the turning of an X–H, so that a free H₂'s or HF's reads up to about 200i cm⁻¹. "}, "known_errors": ["This sort of step hasn't been checked against measurements. Where 17 saddles from the same search were set against experiments, mostly for small molecules on silicon and metals, r²SCAN+rVV10's energy from the gas was off by 0.38 eV on average (70% of their mean size), and too low in 16. These checks, and any counts of repeated searches, are from calculations in our DFT code, another code. The quickest 26 of 28 steps that were searched afresh in both codes had the same sort of outcome, though in one a search found only a part of the path. Their r²SCAN+rVV10 barriers and other energies differed by a mean 0.018 eV (under 2%), and by at most 0.05 eV but for two reaction energies (0.13 and 0.28 eV), whose searches probably found different products. The other 2 weren't compared.", "In a random 44 steps with a whole barrier, a harder search from another seed moved that by a mean 0.04 eV (3%), and lowered no highest saddle by over 0.05 eV, but in two it found only a barrier 0.3 or 0.5 eV (5 or 48%) higher. Of eight with a partial or stray path, it lowered one by 1.05 eV (75% of those barriers' mean). Of 11 with no barrier, it gave a saddle in one. ", "Energies are electronic ones, extrapolated to no smearing, with no zero-point, thermal or entropy terms and no spin–orbit coupling. They hold for this slab and coverage, and the slab's size wasn't varied for this case."], "doubts": ["Some of these results are doubtful; see the notes after them."], "reacting_bonds": {"mechanism_searched": "The molecule's F goes to Y. Its H goes to O. The proton goes by way of a second HF, which takes it and gives up one of its own.", "site_and_mechanism": "over two bonded atoms", "bonds_to_form": ["Y111–F127", "F129–H128", "O118–H130"], "bonds_to_break": ["F127–H128", "F129–H130"], "bonds_free_to_break_or_stay": ["Y111–O118"]}, "outcome": "No saddle was found. The atoms were dragged into the product's bonding, and fell out of it when they were let go. So as far as it was followed, the step needs only the rise to the products apart. The rest of the way to the gas wasn't calculated.", "values": [{"quantity": "rise with no saddle", "definition": "The energy of the products apart less that of the path's start. r²SCAN+rVV10 found no saddle on the way. The other methods didn't test for one.", "eV": {"r²SCAN+rVV10": 1.31, "HSE06-D3(BJ)": 1.15, "rev-vdW-DF2": 1.15, "RPBE": 0.73}, "agreement": "The slab's 3 methods with dispersion span 0.16 eV, or 12% of r²SCAN+rVV10's value.", "zero_point_term_to_add_eV": {"r²SCAN+rVV10": -0.04}}, {"quantity": "reaction energy", "definition": "The energy of the products apart less that of the reactants apart. It's negative where the step releases energy. The surface after was relaxed from this path's end, and may not be in its lowest form.", "eV": {"r²SCAN+rVV10": -1.66, "HSE06-D3(BJ)": -1.59, "rev-vdW-DF2": -1.48, "RPBE": -1.13}, "agreement": "The slab's 3 methods with dispersion agree on the sign, and span 0.18 eV, or 11% of r²SCAN+rVV10's value. RPBE, without dispersion, has the same sign as r²SCAN+rVV10.", "zero_point_term_to_add_eV": {"r²SCAN+rVV10": 0.1}}, {"quantity": "reaction energy to the lowest product found", "definition": "The same equation's energy, to the lowest product of a separate search over sites and conformers, which a learned potential proposed and DFT relaxed. No path to that product was calculated. This case's series take this value. Its route or site: over two bonded atoms. In it Y111 is bonded to O88, O92, F126, F121, O118, F127 and O84; O118 is bonded to H130, Y100, Y111 and Y107; F127 is bonded to Y107, Y111 and Y105; H130 is bonded to O118.", "eV": {"r²SCAN+rVV10": -1.77, "HSE06-D3(BJ)": -1.59, "rev-vdW-DF2": -1.55, "RPBE": -1.11}, "agreement": "The slab's 3 methods with dispersion agree on the sign, and span 0.22 eV, or 12% of r²SCAN+rVV10's value. RPBE, without dispersion, has the same sign as r²SCAN+rVV10."}], "states": {"about": "All of these are r²SCAN+rVV10's, unless a key names another method. An atom's number is its place in the cell, and a bonded neighbour is any atom within about 1.3 times the sum of the covalent radii, which at a saddle can be a mere contact. Energies count from the surface before the step, with any arriving gas far away. Stiff vibrations are the harmonic ones above 1300 cm⁻¹, of the atoms around the reacting bonds alone. A slab's gap and edges are those of the whole thin slab at its k-points, surface states and underside included, so they aren't the material's own. Where a molecule has no bound empty level, its LUMO is a state of its box. The dipole is the whole cell's, and is positive where its positive end is on top. Bader's charges are from VASP's smooth valence density, in basins that critic2 found, and in tests lay up to 0.23 e from those of our DFT code (about 6% of Si's, and 10% of H's). ", "in_order": [{"state": "the surface before the step", "is": "a minimum", "lengths_Å": {"Y111–O118": 2.22}, "bonded_neighbours_Å": {"Y111": "O88 2.14, O118 2.22, O92 2.24, O84 2.36, F126 2.34, F121 2.43", "O118": "Y107 2.20, Y100 2.21, Y111 2.22"}, "bader_charges_e": {"Y111": 2.25, "O118": -1.45}, "gap_eV": {"r²SCAN+rVV10": 4.25, "HSE06-D3(BJ)": 5.15}, "band_edges_from_the_vacuum_eV": {"r²SCAN+rVV10": {"highest_filled": -6.08, "lowest_empty": -1.84}, "HSE06-D3(BJ)": {"highest_filled": -6.79, "lowest_empty": -1.63}}, "dipole_e_Å": 0.04}, {"state": "the first arriving gas", "is": "a molecule of HF", "lengths_Å": {"F127–H128": 0.92}, "stiff_vibrations_per_cm": [4055], "bonded_neighbours_Å": {"F127": "H128 0.92", "H128": "F127 0.92"}, "bader_charges_e": {"F127": -0.77, "H128": 0.77}, "homo_lumo_gap_eV": {"r²SCAN+rVV10": 9.72, "HSE06-D3(BJ)": 10.73}}, {"state": "the second arriving gas", "is": "a molecule of HF", "lengths_Å": {"F129–H130": 0.92}, "stiff_vibrations_per_cm": [4055], "bonded_neighbours_Å": {"F129": "H130 0.92", "H130": "F129 0.92"}, "bader_charges_e": {"F129": -0.77, "H130": 0.77}, "homo_lumo_gap_eV": {"r²SCAN+rVV10": 9.72, "HSE06-D3(BJ)": 10.73}}, {"state": "the path's start", "is": "a minimum", "energy_eV": -2.97, "lengths_Å": {"Y111–F127": 2.25, "F129–H128": 1.12, "O118–H130": 0.97, "F127–H128": 1.17, "F129–H130": 2.55, "Y111–O118": 2.46}, "stiff_vibrations_per_cm": [1354, 1510, 3766], "bonded_neighbours_Å": {"Y111": "O88 2.15, O92 2.19, O84 2.41, O118 2.46, F127 2.25, F126 2.40, F121 2.40", "O118": "H130 0.97, Y100 2.29, Y107 2.36, Y111 2.46", "F127": "H128 1.17, Y111 2.25", "H128": "F129 1.12, F127 1.17", "F129": "H128 1.12, Y107 2.42", "H130": "O118 0.97"}, "bader_charges_e": {"Y111": 2.28, "O118": -1.42, "F127": -0.79, "H128": 0.74, "F129": -0.82, "H130": 0.65, "sum over the atoms from the gas": -0.21}, "gap_eV": {"r²SCAN+rVV10": 4.27, "HSE06-D3(BJ)": 5.18}, "dipole_e_Å": -0.2, "other_bonds_since_the_reactants": "Y107–F129 formed"}, {"state": "the path's end", "is": "no minimum, but the point to which the atoms were dragged", "energy_eV": -1.89, "lengths_Å": {"Y111–F127": 2.12, "F129–H128": 0.93, "O118–H130": 0.98, "F127–H128": 2.66, "F129–H130": 3.76, "Y111–O118": 2.5}}, {"state": "the surface after the step", "is": "a minimum", "lengths_Å": {"Y111–F127": 2.1, "O118–H130": 0.98, "Y111–O118": 2.52}, "stiff_vibrations_per_cm": [3420], "bonded_neighbours_Å": {"Y111": "F127 2.10, F126 2.40, F121 2.43, O88 2.19, O92 2.22, O84 2.43, O118 2.52", "O118": "H130 0.98, Y107 2.28, Y100 2.30, Y111 2.52", "F127": "Y111 2.10", "H130": "O118 0.98"}, "bader_charges_e": {"Y111": 2.27, "O118": -1.46, "F127": -0.8, "H130": 0.69}, "gap_eV": {"r²SCAN+rVV10": 4.26, "HSE06-D3(BJ)": 5.17}, "band_edges_from_the_vacuum_eV": {"r²SCAN+rVV10": {"highest_filled": -6.4, "lowest_empty": -2.15}, "HSE06-D3(BJ)": {"highest_filled": -7.12, "lowest_empty": -1.95}}, "dipole_e_Å": -0.32}, {"state": "the leaving gas", "is": "a molecule of HF", "lengths_Å": {"F129–H128": 0.92}, "stiff_vibrations_per_cm": [4047], "bonded_neighbours_Å": {"H128": "F129 0.92", "F129": "H128 0.92"}, "bader_charges_e": {"H128": 0.75, "F129": -0.75}, "homo_lumo_gap_eV": {"r²SCAN+rVV10": 9.72, "HSE06-D3(BJ)": 10.72}}]}, "structures": {"about": "Positions in Å of the reacting groups and the atoms that hold them, with the vacuum along +z. The minima and saddles are r²SCAN+rVV10's. The slab is periodic in its plane, so two bonded atoms may be printed a cell apart.", "the path's start": "O84 1.69 1.11 12.39; O88 3.43 4.19 12.66; O92 0.25 4.10 12.52; Y100 3.59 -0.18 13.11; Y107 5.48 3.46 13.62; Y111 1.85 3.14 13.68; O118 3.87 1.82 14.19; F121 -0.14 2.01 14.40; F126 1.67 5.41 14.43; F127 2.24 3.15 15.90; H128 3.26 3.73 15.84; F129 4.23 4.21 15.55; H130 3.94 1.71 15.14", "the surface after the step": "O84 1.70 1.10 12.40; O88 3.47 4.21 12.67; O92 0.25 4.12 12.53; Y100 3.60 -0.16 13.16; Y107 5.52 3.40 13.54; Y111 1.86 3.14 13.70; O118 3.97 1.86 14.21; F121 -0.19 2.01 14.36; F126 1.72 5.42 14.44; F127 2.22 2.84 15.74; H130 3.61 1.98 15.11"}, "notes_on_the_results": {"doubts": ["The path's start is a minimum at -2.97 eV in r²SCAN+rVV10, in which F127–H128 and F129–H130 parted already. No saddle was located for that, and the path covers only the way on from there.", "One of the potential's lowest adsorbed complexes reacted as DFT relaxed it, by this step or another, so there may be a way with no barrier."]}, "run_times": ["search for the step's paths with the learned potential PET-MAD and D3(BJ) (130 atoms): 6,532 s on 16 vCPUs (AMD EPYC).", "starts for a second search with the learned potential PET-MAD and D3(BJ) (130 atoms): 487 s on 8 vCPUs (AMD EPYC).", "searches for saddles and their ends with a learned potential, and not DFT (130 atoms): 196 s on one shared H100.", "r²SCAN+rVV10 relaxation in VASP, with the learned potential PET-MAD choosing the steps, 7 runs (126 to 130 atoms): 981 to 3,215 s each on 32 vCPUs (AMD EPYC, Intel Xeon).", "r²SCAN+rVV10 single point in VASP, after a rough start in RPBE, 9 runs (126 to 130 atoms): 581 to 1,621 s each on 32 vCPUs (AMD EPYC, Intel Xeon).", "r²SCAN+rVV10 relaxation of a molecule in VASP, with the learned potential PET-MAD choosing the steps, 2 runs (2 atoms): 82 to 112 s each on 8 vCPUs (AMD EPYC, Intel Xeon).", "r²SCAN+rVV10 single point of a molecule in VASP, after a rough start in RPBE, 2 runs (2 atoms): 86 to 94 s each on 8 vCPUs (AMD EPYC, Intel Xeon).", "r²SCAN+rVV10 search for saddles and their ends in VASP, with the learned potential PET-MAD choosing the steps (130 atoms): 44,912 s on 32 vCPUs (Intel Xeon).", "search for the lowest product with the learned potential PET-MAD and D3(BJ), 2 runs (128 to 130 atoms): 347 to 395 s each on 16 vCPUs (AMD EPYC, Intel Xeon).", "first guesses at the step's saddles with the learned potential PET-MAD and D3(BJ) (128 atoms): 372 s on 16 vCPUs (AMD EPYC).", "relaxations with a learned potential, and not DFT (128 atoms): 27 s on one shared H100.", "checks of the proposed structures with the learned potential PET-MAD and D3(BJ) (128 atoms): 36 s on 8 vCPUs (AMD EPYC).", "rev-vdW-DF2 single point in VASP, after a rough start in RPBE, 4 runs (126 to 130 atoms): 471 to 647 s each on 16 vCPUs (AMD EPYC).", "RPBE single point in VASP, after a rough start in RPBE, 4 runs (126 to 130 atoms): 329 to 493 s each on 16 vCPUs (AMD EPYC).", "HSE06-D3(BJ) single point in VASP, after a rough start in RPBE, 4 runs (126 to 130 atoms): 1,776 to 2,316 s each on 32 vCPUs (AMD EPYC, Intel Xeon).", "rev-vdW-DF2 single point of a molecule in VASP, after a rough start in RPBE, 2 runs (2 atoms): 34 to 57 s each on 8 vCPUs (AMD EPYC).", "RPBE single point of a molecule in VASP, after a rough start in RPBE, 2 runs (2 atoms): 16 to 20 s each on 8 vCPUs (AMD EPYC).", "HSE06-D3(BJ) single point of a molecule in VASP, after a rough start in RPBE, 2 runs (2 atoms): 24 to 30 s each on 8 vCPUs (AMD EPYC).", "r²SCAN+rVV10 force constants by finite differences in VASP, 3 runs (126 to 130 atoms): 8,524 to 14,903 s each on 32 vCPUs (AMD EPYC, Intel Xeon).", "r²SCAN+rVV10 force constants by finite differences in VASP, 2 runs (2 atoms): 263 to 429 s each on 8 vCPUs (AMD EPYC, Intel Xeon)."]}